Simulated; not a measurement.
{"formula": "PdRhIrS4", "space_group": "Imma", "property": "Mössbauer parameters", "of": {"nucleus": "193Ir"}, "method": {"name": "r²SCAN", "program": "dft", "known_error": "These runs use's own PAW data, which differ from the ground state's."}, "notes": ["Spin–orbit coupling is left out, which can move the gradients at and beside Ir. In our tests it moved some heavy elements' by next to nothing, and Bi's in Bi₂Se₃ by over half."], "values": {"sites": {"Ir": {"isomer_shift_mm_per_s": -0.32, "quadrupole_splitting_mm_per_s": -1.74, "Vzz_1e21_V_per_m2": -11.2, "asymmetry": 0.2, "Vzz_axis": "at 49° to its shortest bond (to S)"}}}, "structure": {"cell": {"a": 7.059, "b": 7.098, "c": 9.757}, "sites": [["Pd", "4e", 0, 0.25, 0.627], ["Rh", "4c", 0.25, 0.25, 0.25], ["Ir", "4a", 0, 0, 0], ["S", "8h", 0, 0.0268, 0.2415], ["S", "8i", 0.2216, 0.25, 0.0071]], "relaxed_in": "r²SCAN", "starting_structure": "a calculated one from the Alexandria database"}, "ground_state": {"method": "r²SCAN", "program": "dft", "energy_above_hull_meV_per_atom": 49, "magnetic_order": "none"}, "notes_on_the_results": {"notes": ["The parameters are for atoms at rest. Velocities are for the γ ray of 73 keV. The splitting has the sign of eQVzz, for the ground level's tabulated quadrupole moment Q of +751 mb (Stone, IAEA, INDC(NDS)-0833, 2021).", "By Löwdin's projections in the DFT code, Ir's d orbitals hold 7.79 electrons, and dxy + dx²−y² − (dxz + dyz)/2 − dz² is −0.03, with z along the axis of Vzz. These counts move charge from anions to cations, so they compare only between sites with like neighbours, and to about 0.03 electron. A positive imbalance makes Vzz more positive, but uneven p orbitals, which aren't counted, often outweigh it.", "The isomer shift is against Ir metal, from the density at the nucleus by a straight line that is fitted to the measured shifts of 7 sites. So few sites make the known error itself unsure, and five of them are complex ions, which we calculated in salts of our own choice."]}, "run_times": {"this_property": ["r²SCAN single point with electric field gradients (14 atoms, 9×9×9 k-mesh): 68 s on 4 vCPUs (Intel Xeon).", "r²SCAN single point with electric field gradients on a coarser k-mesh as a check (14 atoms, 7×7×7 k-mesh): 63 s on 4 vCPUs (Intel Xeon).", "r²SCAN single point (14 atoms, 7×7×7 k-mesh): 14 s on 16 vCPUs (AMD EPYC).", "Together these used 12 vCPU-minutes."]}}